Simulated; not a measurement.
{"formula": "Pt9ZnSb2", "space_group": "P4/mmm", "property": "plasma frequency and Fermi velocity", "method": {"name": "r²SCAN", "program": "The DFT code and BoltzTraP2 26.3.1", "known_error": "In our tests on 28 metals, its plasma frequencies missed the measured ones by 13% in the median and were mostly too high, most of all in the magnets Fe and FeSn, at 1.7 and 2.6 times the measured."}, "notes": ["BoltzTraP2 interpolated the bands from 270 irreducible k-points. The sums over the Fermi surface are at 300 K, without spin–orbit coupling. The plasma frequency is Drude's, unscreened. All electrons are taken to have one mean free path λ, which isn't calculated. Correlations that make electrons heavier are left out."], "values": {"plasma_frequency_eV": 2.34, "rms_fermi_velocity_1e5_m_per_s": 2.96, "resistivity_times_mean_free_path_1e-16_ohm_m2": 28.8, "lowest_plasma_frequency_eV": 2.02, "highest_plasma_frequency_eV": 2.48, "resistivity_times_mean_free_path_along_best_axis_1e-16_ohm_m2": 26.1, "resistivity_times_mean_free_path_along_worst_axis_1e-16_ohm_m2": 36.3}, "structure": {"cell": {"a": 3.998, "c": 12.009}, "sites": [["Pt", "1a", 0, 0, 0], ["Pt", "2e", 0, 0.5, 0.5], ["Pt", "2g", 0, 0, 0.3349], ["Pt", "4i", 0, 0.5, 0.1591], ["Zn", "1c", 0.5, 0.5, 0], ["Sb", "2h", 0.5, 0.5, 0.3189]], "relaxed_in": "r²SCAN", "starting_structure": "a calculated one from the Alexandria database"}, "ground_state": {"method": "r²SCAN", "program": "dft", "energy_above_hull_meV_per_atom": 51, "magnetic_order": "none"}, "notes_on_the_results": {"notes": ["The plasma frequency is 2.48 eV in the ab plane and 2.02 along c, with a root mean square of 2.34. On their own k-mesh, these sums have 0.38 states per eV and atom at the Fermi level.", "The resistivity times λ is 26.1 × 10⁻¹⁶ Ω m² in the ab plane and 36.3 along c, with a harmonic mean of 28.8."]}, "run_times": {"this_property": ["r²SCAN single point with band energies (12 atoms, 256 k-points, bands at 50 k-points): 40 s on 4 vCPUs (AMD EPYC).", "r²SCAN single point with band energies, 4 runs (12 atoms, 256 k-points): from 14 s (bands at 126 k-points) to 26 s (bands at 320 k-points) on 16 vCPUs, summing to 83 s.", "BoltzTraP2, band interpolation and Boltzmann transport, 3 runs (12 atoms, 9 bands): from 3 s (126 irreducible k-points) to 5 s (270 irreducible k-points) on 4 vCPUs (Intel Xeon), summing to 12 s.", "Together these used 26 vCPU-minutes."]}}